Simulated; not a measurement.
{"formula": "Cr2SiO4", "space_group": "Fddd", "property": "altermagnetism and spin splitting", "method": {"name": "r²SCAN+U (U = 1 eV on Cr)", "program": "dft", "known_error": "Its classing of a given order agreed with a second analysis for all 137 antiferromagnets in our tests, so it is as sure as the calculated order and structure."}, "notes": ["The remaining notes are on the crystal's structure and ground state.", "In our tests on oxides, the gap in r²SCAN with a U missed measured ones by 0.5 eV on average, and was about as often too wide as too narrow.", "r²SCAN+U can choose the wrong magnetic order, or give one to a crystal that really has none."], "caution": "The crystal's structure or ground state is in some doubt; see the notes after the results.", "values": {"is_altermagnet": false, "largest_spin_moment_within_a_sphere_μB": 2.99, "best_other_order_less_best_altermagnet_meV_per_magnetic_atom": -2.4}, "structure": {"origin_choice": 2, "cell": {"a": 5.686, "b": 9.687, "c": 11.179}, "sites": [["Cr", "16f", 0.125, 0.4827, 0.125], ["Si", "8a", 0.125, 0.125, 0.125], ["O", "32h", 0.0434, 0.2706, 0.4509]], "relaxed_in": "r²SCAN+U (U = 1 eV on Cr)", "starting_structure": "a measured one from the Crystallography Open Database"}, "ground_state": {"method": "r²SCAN+U", "program": "dft", "energy_above_hull_meV_per_atom": 90, "magnetic_order": "antiferromagnetic"}, "notes_on_the_results": {"notes": ["In the calculated order, spins are opposed in all of the Cr–Cr pairs at 2.76 Å and in all at 3.15 Å. The real crystal's pattern can be another.", "It isn't an altermagnet, since an inversion takes one spin's atoms to the other's, which makes the two spins' bands the same at every k-point. Of the orders that were searched, the best altermagnet lies 2.4 meV per Cr higher. That compares the best order of each sort on the structure and k-points of the search's rougher runs, and so leaves out what each gains by relaxing.", "The remaining notes are on the crystal's structure and ground state.", "The lowest calculated mixture of competing phases rests on the fitted energy of Cr, with which that metal's compounds are usually off by 0.1 eV for each of its atoms, and seldom by over 0.3. Alloys and other metal-rich compounds of Cr are left out in r²SCAN+U, and one of them might lower the mixture."]}}